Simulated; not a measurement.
{"formula": "TlAgBeF4", "space_group": "P2_1/m", "property": "effective masses", "method": {"name": "r²SCAN without spin–orbit coupling or phonons, as the bare bands' conductivity masses, averaged over each edge's carriers at 300 K", "program": "The DFT code and BoltzTraP2 26.3.1", "known_error": "We have no test on bands as narrow as its holes', whose masses depend strongly on the functional, and whose real carriers often hop as small polarons, while in our tests the electrons' masses of 12 semiconductors were 8% off HSE06's."}, "notes": ["A carrier's mass is the harmonic mean over directions.", "The distance to the next band is the least at one k-point, among the states within 0.1 eV of the edge.", "Spin–orbit coupling on its heavy atoms can change the masses markedly.", "Spin–orbit coupling splits a degenerate valence top, and can make the holes' density-of-states mass lighter.", "Coordinates of k are in the reciprocal axes of the conventional cell.", "The remaining notes are on the crystal's structure and ground state.", "r²SCAN puts Cu's and Ag's filled d levels too high, so such a compound's gap is typically 1 to 2 eV too narrow, and can close."], "caution": "Some of these results are doubtful; see the notes after them.", "structure": {"cell": {"a": 5.026, "b": 5.463, "c": 7.399, "beta": 98.52}, "sites": [["Tl", "2e", 0.2009, 0.25, 0.1125], ["Ag", "2e", 0.8602, 0.25, 0.4396], ["Be", "2e", 0.4486, 0.25, 0.7111], ["F", "2e", 0.3392, 0.25, 0.5031], ["F", "2e", 0.7605, 0.25, 0.7394], ["F", "4f", 0.3472, 0.0178, 0.8009]], "relaxed_in": "r²SCAN", "starting_structure": "a calculated one from the Alexandria database"}, "values": {"electron_mass_mₑ": 1.2, "electron_masses_by_direction_mₑ": {"at 16° from c": 0.63, "at 16° from the normal to the bc plane": 1.8, "along b": 3.4}, "electron_density_of_states_mass_mₑ": 2.1, "effective_density_of_conduction_states_at_300_K_per_cm3": 7.8e+19, "conduction_bottom_at": "zone-boundary point k = (0, 0, 0.5)", "distance_to_the_next_conduction_band_eV": 2.07, "hole_mass_mₑ": 6.7, "hole_masses_by_direction_mₑ": {"at 4° from a": 3.3, "at 4° from the normal to the ab plane": 10, "along b": 19}, "hole_density_of_states_mass_mₑ": 13, "effective_density_of_valence_states_at_300_K_per_cm3": 1.2e+21, "valence_top_at": "zone-boundary point k = (0.5, 0.5, 0)", "distance_to_the_next_valence_band_eV": 0.0}, "ground_state": {"method": "r²SCAN", "program": "dft", "energy_above_hull_meV_per_atom": 0, "magnetic_order": "none"}, "notes_on_the_results": {"notes": ["Two bands meet at the valence top, to within 5 meV.", "HSE06 puts the conduction bottom near k = (0, 0.17, 0.5), so the electrons' masses may differ from these.", "HSE06 puts the valence top near k = (0.2, 0.17, −0.3), so the holes' masses may differ from these."]}, "run_times": {"this_property": ["r²SCAN single point with band energies, 5 runs (14 atoms, 48 k-points): from 6 s (bands at 84 k-points) to 24 s (bands at 320 k-points) on 16 vCPUs, summing to 61 s.", "r²SCAN single point with band energies (14 atoms, 48 k-points, bands at 2 k-points): 8 s on 4 vCPUs (Intel Xeon).", "BoltzTraP2, band interpolation and Boltzmann transport (14 atoms, 7 bands, 594 irreducible k-points): 7 s on 4 vCPUs (AMD EPYC).", "Together these used 17 vCPU-minutes."]}}